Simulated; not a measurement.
{"formula": "Sc5Ni2Sb", "space_group": "I4/mcm", "property": "magnetic moments under pressure", "method": {"name": "r²SCAN, from cells of slightly less and more volume with the shape and atoms relaxed, at 0 K", "program": "dft", "known_error": "In our tests of r²SCAN on three strongly magnetic metals, the net moment's fall with pressure was within 12% of the measured one in two of them, but three times too small in YFe₂, and in 29 crystals whose d ln m/d ln V was 1 or more, another meta-GGA found no magnetic order in half, and typically differed by a factor of two in the rest."}, "notes": ["The values leave out spin–orbit coupling."], "caution": "The crystal's structure or ground state is in some doubt; see the notes after the results.", "values": {"log_moment_slope_with_log_volume": 17.4, "hydrostatic_bulk_modulus_GPa": 78.4}, "structure": {"cell": {"a": 7.128, "c": 12.485}, "sites": [["Sc", "4c", 0, 0, 0], ["Sc", "16l", 0.1556, 0.6556, 0.137], ["Ni", "8h", 0.3683, 0.8683, 0], ["Sb", "4a", 0, 0, 0.25]], "relaxed_in": "r²SCAN", "starting_structure": "a calculated one, made by putting other elements into a structure from the Materials Project or the Crystallography Open Database and relaxing it with the learned potential PET-OMat"}, "ground_state": {"method": "r²SCAN", "program": "dft", "energy_above_hull_meV_per_atom": 15, "magnetic_order": "ferromagnetic", "kind_of_order_is_decided_in_this_method": false}, "notes_on_the_results": {"notes": ["With 2% less and more volume (steps of 0.02 in ln V), and the shape and atoms relaxed, in the same magnetic order, the pressure changes by +1.66 and −1.47 GPa, which is a bulk modulus of 78.4 GPa. Each 1% of volume changes a by 0.36% and c by 0.28%.", "The integral of the spin density's size, which is 0.06 μB per atom, changes by −32.97% when squeezed and by +36.62% when stretched, so d ln m/d ln V is 17.40. The net moment changes by −0.138 and +0.166 μB per formula unit.", "The remaining notes are on the crystal's structure and ground state.", "The magnetic order is undecided, since the lowest states are too close to rank with confidence. DFT often gives a metal weak moments that the real one lacks, so this one's may not be real."]}, "run_times": {"this_property": ["r²SCAN relaxation in a fixed cell, 7 runs (16 atoms, 288 k-points, spin-polarised): from 51 s (3 steps) to 3.5 min (5 steps) on 16 vCPUs, summing to 12 min."]}}